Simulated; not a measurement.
{"film": "amorphous InGaZnO₄", "defect": "an oxygen vacancy", "method": "Plane-wave PAW DFT in VASP 6.6.1, with the potentials In_d, Ga_d_GW, Zn, O and H, at 450 eV, in a periodic amorphous cell of about 72 metal atoms, made self-consistent at the one k-point (¼, ¼, ¼). Each run begins with a rough one in PBEsol, which in a charged cell gives a BRMIX warning, as it starts from neutral atoms. Every run is a single point at a structure that r²SCAN relaxed in our DFT code, in a cell that a learned potential had quenched. A defect's structure is a minimum from a search about one site. It needn't be the lowest there, nor its charge the stable one. The cell has one defect for about 100 O, and a uniform background cancels any charge. Its O are matched to the perfect film's by the least movement, which also names any vacant site, and a distance from the defect is from the nearest of that site and its H. r²SCAN and LAK are meta-GGAs, and HSE06 is a screened hybrid. A quadrupole coupling, as NMR sees it, is C_Q = eQV_zz/h, where V_zz is the largest principal value in size of the electric field gradient at the nucleus, with the atoms at rest and no spin. η is that tensor's asymmetry, from 0 to 1, and near 1 the sign of C_Q means little. Q is 2.85783 for ²H, −25.58 for ¹⁷O, 772 for ¹¹⁵In, 107 for ⁷¹Ga and 122 for ⁶⁷Zn, in mb (Pyykkö, Mol. Phys. 116, 1328, 2018), the last good to 8%. The cores are frozen, so their polarisation is left out. The atoms described are any H, any hydroxyl's O, the nearest metal to any H on metal and, where electrons are trapped, the nearby metal or pair of metals whose spheres gain most s electrons in r²SCAN. Beside an H, those must also match the metals that hold the electrons in our DFT code. If that leaves no O or no metal, the most changed one is added, which is that within 4 Å whose 1s level the defect moves most, up or down. In, Ga and Zn count as bonded to O within 2.65, 2.35 and 2.5 Å, and to H within 2.45, 2.2 and 2.25, and H to O within 1.3.", "film's_making": "The film is modelled by 8 cubic, periodic and stoichiometric cells of 168 atoms, with no surface and no hydrogen of their own. A learned potential cooled each from a melt, at 10 K/ps from 1,900 to 700 K, at no pressure. r²SCAN relaxed the cells to zero pressure, though a cube keeps a shear stress of about 1 GPa, and aged them: it put a vacancy (neutral, and +2) or a proton at each O, or a hydride beside each metal atom, relaxed, undid that and relaxed again, and kept any form that was over 0.04 eV lower with no O–O or metal–metal bond. A wider search can still find lower ones. A sputtered or ALD film isn't made so, and its structure may differ.", "known_errors": "Against PySCF's r²SCAN with all electrons in 11 small molecules, the gradients at In, Ga and Zn were on average 10 to 12% too small with the usual potentials, and 2 to 4% with semicore ones, which free the next s and p shells. With either they were about 4% too small at O, and 3% too large at H. In four cells of amorphous InGaZnO₄, semicore potentials raised In's by 10%, Ga's by 9% and Zn's by 4%. No value here is corrected for that. In five defects' cells with the usual potentials, a cutoff of 600 eV or four k-points moved an element's in r²SCAN by under 1% on average. No larger cell was tried, and no second code has repeated a film.", "lab_check": "Against seven measured couplings of Zn, Ga and O in crystalline oxides and hydroxides, r²SCAN's median miss was 20%, which misses our bar of 15%, LAK's 20% and HSE06's 18%. r²SCAN's were 20 to 26% too small at three Ga, 43% at the one Zn, and up to 17% too large at three O. With semicore potentials, which we tried afterwards, its median miss was 18%. We found none at In or H, or in a film.", "series": "Quadrupole couplings: oxygen vacancies in amorphous InGaZnO₄", "cell": {"name": "cell 5, site 92", "atoms_with_no_defect": "In24 Ga24 Zn24 O96", "side_Å": 12.84, "film's_density_g/cm³": 5.84}, "charge": "+2", "metals_about_the_vacant_site_in_the_perfect_film": "In3Ga", "atoms_within_4_Å_of_the_defect_or_described_below,_by_their_numbers_in_this_cell,_xyz_in_Å": "the vacant site: 0.00 0.00 0.00; In 12: 0.29 1.50 1.52; Ga 32: 1.29 -1.15 -1.61; In 4: -1.69 -1.30 1.05; O 76: -0.03 -0.10 -2.42; O 105: -1.00 2.24 -0.04; In 23: -1.69 0.99 -1.65; O 165: -1.40 0.51 2.20; O 152: -2.79 0.24 -0.02; O 77: 0.89 -2.63 -0.63; O 135: 0.09 -2.04 2.01; O 117: 2.58 0.15 -1.27; O 154: 2.16 2.17 0.67; O 85: -2.15 -2.38 -0.77; O 142: 1.32 0.32 3.05; Ga 47: 2.48 2.02 -1.20; Zn 58: -2.85 1.72 1.42; O 146: 1.07 2.97 -1.92; Ga 31: 0.27 -1.17 3.62; Zn 53: 1.65 -3.22 1.22", "nuclei": [{"nucleus": "¹⁷O of atom 76", "is": "the most changed O within 4 Å", "neighbours_(and_how_many_O_each_metal_has)": "Ga at 1.87 Å (4 O), Ga at 1.90 Å (4 O), In at 2.13 Å (5 O)", "from_the_defect_Å": 2.42, "in_the_perfect_film": "Ga at 1.83 Å (4 O), Ga at 1.89 Å (4 O), In at 2.16 Å (6 O)", "moved_from_there_Å": 0.22, "in_the_perfect_film_in_r²SCAN": {"C_Q_MHz": 5.73, "η": 0.04}, "C_Q_MHz": {"r²SCAN": 6.93, "LAK": 6.54, "HSE06": 7.15}, "η": {"r²SCAN": 0.19, "LAK": 0.18, "HSE06": 0.21}}, {"nucleus": "¹¹⁵In of atom 23", "is": "the most changed metal within 4 Å", "neighbours": "O at 2.10, 2.11, 2.13, 2.16 and 2.35 Å; nearest metal Ga at 3.27 Å", "from_the_defect_Å": 2.56, "in_the_perfect_film": "O at 2.11, 2.15, 2.16, 2.17, 2.27 and 2.56 Å; nearest metal Ga at 3.10 Å", "moved_from_there_Å": 0.52, "in_the_perfect_film_in_r²SCAN": {"C_Q_MHz": 141, "η": 0.68}, "C_Q_MHz": {"r²SCAN": -139, "LAK": -139, "HSE06": -148}, "η": {"r²SCAN": 0.24, "LAK": 0.22, "HSE06": 0.23}}], "other_atoms_within_4_Å": {"columns": "the atom (and its neighbours), its distance from the defect in Å, C_Q in MHz in the perfect film in r²SCAN, the same here in r²SCAN, LAK and HSE06, and η here in r²SCAN", "rows": ["In 12 (5 O, was 6 O) 2.15 -148 231 226 248 0.74", "Ga 32 (4 O) 2.36 -15.1 -21.6 -21.6 -22.5 0.82", "In 4 (5 O, was 6 O) 2.37 99 108 107 116 0.88", "O 105 (In3Zn) 2.46 1.90 2.55 2.38 2.73 0.67", "O 165 (In2Zn, was In2Zn2) 2.66 2.57 3.49 3.35 3.64 0.46", "O 152 (In3Zn) 2.80 3.22 3.38 3.25 3.51 0.39", "O 77 (GaZn3) 2.85 -4.02 -4.42 -4.24 -4.56 0.60", "O 135 (InGaZn) 2.87 5.83 5.54 5.12 5.79 0.28", "O 117 (Ga2Zn) 2.88 5.76 5.50 5.15 5.67 0.56", "O 154 (InGa2) 3.14 3.62 3.76 3.47 3.95 0.72", "O 85 (InGaZn2) 3.30 -2.88 -3.37 -3.19 -3.55 0.69", "O 142 (In2GaZn) 3.33 -2.03 -1.67 -1.57 -1.80 0.88", "Ga 47 (4 O) 3.42 -13.4 18.8 18.9 19.5 0.29", "Zn 58 (5 O) 3.62 20.8 37.9 38.8 38.0 0.25", "O 146 (In2Ga, was In3Ga) 3.70 -2.15 4.73 4.33 5.02 0.39", "Ga 31 (4 O) 3.82 24.9 -23.8 -23.9 -24.9 0.88", "Zn 53 (5 O) 3.82 -7.4 -8.3 -8.6 -8.7 0.91"]}, "run_times": ["r²SCAN ground state, with core levels and field gradients, in VASP, 2 runs (167 to 168 atoms): 502 to 568 s each on 16 vCPUs (AMD EPYC, Intel Xeon).", "LAK ground state, with core levels and field gradients, in VASP (167 atoms): 887 s on 16 vCPUs (Intel Xeon).", "HSE06 ground state, with core levels and field gradients, in VASP (167 atoms): 3,175 s on 16 vCPUs (Intel Xeon)."]}